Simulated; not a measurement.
{"material": "amorphous Si₁₉In₁₄As₇Se₆₀", "nominal_atomic_percent": {"As": 7.0, "In": 14.0, "Se": 60.0, "Si": 19.0}, "how_its_cells_were_made": "A learned potential (a NEP) cooled 6 melts of about 100 atoms (starting temperature 1200 K) at 0.7 K/ps, under 0.3 GPa, and another, PET-MAD, annealed them. VASP, in r²SCAN+rVV10 without spin, then relaxed each glass's atoms and volume at 0 K. The melts were cooled under a load, which was chosen to bring six trial glasses near their measured densities. So fast a quench leaves more disorder than a real glass has, and the composition may really crystallise or unmix.", "cell": "Number 4 of 6. One cell's values scatter about the glass's.", "atoms_in_the_cell": {"As": 7, "In": 15, "Se": 61, "Si": 19}, "structure": {"method": "A learned potential's quench, last relaxed in r²SCAN+rVV10 by our DFT code.", "cubic_cell_side_angstrom": 14.309, "positions_angstrom": {"As": [[1.5, 8.22, 6.22], [12.82, 0.15, 10.23], [14.05, 0.97, 12.21], [0.33, 13.06, 13.38], [8.95, 4.84, 8.72], [9.87, 2.57, 9.3], [12.18, 2.78, 10.28]], "In": [[8.79, 14.25, 11.63], [11.39, 1.53, 14.07], [13.28, 8.98, 6.33], [12.52, 2.98, 6.03], [4.13, 14.25, 7.3], [2.3, 8.8, 3.76], [9.83, 4.83, 12.43], [10.15, 6.57, 2.4], [2.67, 10.15, 7.58], [2.6, 13.59, 10.58], [13.14, 5.94, 12.6], [14.28, 4.63, 2.84], [10.32, 1.64, 3.27], [6.16, 6.87, 5.91], [1.16, 2.1, 8.81]], "Se": [[10.65, 1.04, 6.03], [6.25, 13.81, 2.01], [12.26, 8.5, 3.84], [1.83, 1.86, 11.36], [2.65, 13.04, 13.14], [2.32, 5.59, 8.62], [0.75, 10.3, 1.9], [5.38, 3.96, 9.88], [9.73, 4.56, 6.48], [2.32, 12.51, 6.24], [3.66, 11.48, 3.14], [4.93, 14.02, 9.63], [9.6, 13.17, 3.26], [11.56, 4.13, 14.29], [0.21, 8.19, 10.21], [3.91, 4.44, 3.11], [5.11, 10.18, 6.58], [12.75, 8.01, 14.18], [0.88, 3.14, 0.96], [8.69, 9.94, 7.87], [4.91, 7.56, 3.61], [5.96, 7.48, 8.4], [10.65, 9.89, 10.72], [8.87, 1.4, 0.68], [13.43, 3.78, 8.45], [8.93, 13.13, 9.33], [7.98, 2.49, 3.98], [4.69, 6.27, 14.3], [7.42, 4.57, 1.35], [1.25, 5.21, 12.34], [11.85, 4.17, 3.75], [2.7, 1.01, 3.47], [1.5, 6.81, 1.93], [7.92, 6.53, 12.35], [7.76, 8.31, 1.03], [11.21, 13.83, 12.54], [5.85, 4.34, 6.08], [5.21, 10.76, 14.31], [7.23, 10.71, 3.5], [11.83, 11.19, 1.03], [2.89, 10.77, 10.18], [13.04, 12.2, 4.21], [12.41, 11.06, 7.61], [12.59, 0.72, 2.03], [6.42, 13.96, 12.65], [11.59, 7.51, 7.68], [8.81, 11.74, 14.26], [3.97, 7.28, 11.14], [2.16, 8.98, 13.32], [7.31, 1.67, 7.64], [0.53, 13.88, 8.8], [14.1, 0.96, 5.53], [6.98, 10.34, 11.29], [1.19, 4.42, 5.12], [5.75, 13.7, 5.39], [8.38, 7.59, 4.69], [4.42, 2.4, 0.32], [13.75, 11.36, 11.81], [11.4, 5.96, 10.76], [8.67, 2.61, 11.38], [3.05, 2.36, 6.99]], "Si": [[8.78, 10.95, 9.92], [5.7, 11.6, 2.06], [8.81, 2.45, 6.05], [0.53, 8.39, 0.55], [5.13, 4.4, 1.2], [6.85, 11.8, 13.05], [1.61, 2.17, 5.14], [12.95, 10.36, 2.86], [4.39, 11.91, 5.33], [1.85, 6.6, 10.65], [2.88, 2.73, 1.99], [6.95, 6.39, 0.05], [10.91, 9.55, 8.43], [4.49, 6.01, 9.32], [6.8, 3.88, 8.09], [8.4, 13.56, 1.29], [11.76, 12.93, 2.49], [6.96, 8.49, 3.17], [1.14, 9.91, 11.44]]}}, "density": {"method": "The volume that VASP's r²SCAN+rVV10 gave after the learned potential's quench.", "known_error": "It was about 4% under the measured density in 32 chalcogenide glasses and films.", "g_per_cm3": 4.31}, "thermal_conductivity": {"method": "Calculated by the harmonic theory of Allen and Feldman, in r²SCAN+rVV10 without spin, by our plane-wave PAW DFT code. That relaxed the cell's atoms again at its volume, to 0.003 eV/Å, and found its force constants by perturbation theory, at 300 eV and Γ. They were interpolated to 4×4×4 wavevectors, with the long-ranged forces of the Born charges. A mode's diffusivity sums its couplings to the others by the heat flux, and we gave that sum's delta function a Gaussian's standard deviation of 0.45 meV, which is four spacings of the lower half of the modes. The modes have Bose–Einstein statistics, and the structure is frozen at every temperature. Anharmonicity, the long free paths of sound waves, any electrons' heat and a film's interfaces are left out.", "known_error": "It usually reads low, and it failed its check on changes. For about 35 chalcogenide glasses and films at room temperature, it gave a median of about 0.75 of the measured value, and 0.6 to 1.15 for eight in ten. Most bulk selenides read about 0.7, as did Ge₂Sb₂Te₅, the best-measured film, while one laboratory's films and two Te-rich glasses mostly read high. It followed the changes among bulk Ge–Ga–Se glasses, but among like tellurides it did worse than assuming none. Other temperatures are unchecked, and many such glasses soften or crystallise below 600 K.", "at_300_k_w_per_m_k": 0.159, "along_x_y_and_z_at_300_k_w_per_m_k": [0.157, 0.147, 0.173], "by_temperature_w_per_m_k": {"100 K": 0.138, "150 K": 0.148, "200 K": 0.154, "250 K": 0.157, "300 K": 0.159, "400 K": 0.161, "500 K": 0.162, "600 K": 0.163}}, "dielectric_response": {"method": "Perturbation theory in r²SCAN+rVV10 by our DFT code, on one shifted k-point, with the ions' part from the harmonic modes at Γ. One soft mode can dominate that part in a cell.", "known_error": "These weren't checked against measurements, and defect levels in a quenched cell's gap can inflate them. In 99 chalcogenide cells the electronic constant was a median 6% above that of a method in VASP, and the static one 9%.", "electronic_dielectric_constant": 6.49, "static_dielectric_constant": 12.0, "mean_born_charges_e": {"As": 0.45, "In": 2.71, "Se": -1.47, "Si": 2.41}}, "run_times": ["r²SCAN+rVV10 relaxation, perturbation theory with a field and Allen–Feldman sums in our DFT code (102 atoms): 1,030 s on 16 vCPUs (AMD EPYC)."]}